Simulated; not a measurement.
{"defect": "a dangling bond on Ge, backed by three Ge", "passivant": "Cl", "place": "1.4 Å into the Ge from interface 2, Ge(001) under GeO₂", "stack": "GeO₂ on Ge(001)", "series": ["one dangling bond's passivants (at H102, a dangling bond on Ge, backed by three Ge) in a stack of GeO₂ on Ge(001), by the passivant", "Cl on the dangling bonds in a stack of GeO₂ on Ge(001)"], "model": "The clean cell has 193 atoms and is 11.4 × 11.4 Å in the plane. It repeats 18 Å of Ge and 11 Å of amorphous GeO₂, with no vacuum. In the plane the Ge has r²SCAN's lattice constant (a = 5.677 Å). The film is one small, fully bonded network of about 3.6 g/cm³, which stands in for the glass. The channel's atoms with one, two and three bonds to O number 4, 4 and 0 at interface 1, and 1, 4 and 3 at interface 2. The cell is one of 48 networks that were annealed by switching bonds under a model of springs, with six H atoms on chosen sorts of site. The learned potential PET-MAD relaxed the lowest, and r²SCAN chose among eight for a low energy, a clean gap, a small field in the channel and a usual density. The cell was aged until 47 anneals and pushes with PET-MAD proposed nothing that r²SCAN put 0.01 eV lower. r²SCAN then relaxed its atoms and its period. A real interface has many local structures, and this is only one.", "method": "Plane-wave PAW DFT in our DFT code, with waves that fade out about a cutoff of 510 eV and end at 561, the one k-point (¼, ¼, ¼) and 0.01 eV of Gaussian smearing. The meta-GGA r²SCAN and the screened hybrid HSE06 each relaxed all the atoms, at a fixed lattice. The learned potential PET-MAD, which knows no charge, relaxed 11 starts of the bare defect and 40 with the passivant, and proposed their forms. Rough neutral single points, and then the relaxed states' orbitals, suggested which charges could be stable with the Fermi level between about -1.6 and 2.0 eV on HSE06's scale below. No charge past ±4 was tried, nor past ±2 in a cell that differs from the clean one only by an O atom or an added H. r²SCAN relaxed the likeliest forms, and any that were built by rule, with the charge +1, 0 or −1 when bare and 0 with the passivant. In each charge that the passivated one held, it also relaxed any new form among the lowest two that another learned potential found from those forms and 32 or more distortions. For the passivated defect that search had two rounds, whose starts and forms are counted together, repeats included. The second had more and other distortions, and handed up to twice as many forms to r²SCAN. HSE06 relaxed the lowest of them, and further starts. Each charge's lowest state was then solved again with a free spin and a search for lower electronic states. A charge counts only if it stays at the defect, and its periodic images are removed by this study's own solution of Komsa and Pasquarello's model for layered dielectrics. The single points are only of the charges that HSE06 holds. So small a cell can't show a shallow level. A layer's band edges are calculated apart, in the same functional on a k-mesh, and lined up by the potential at its inner atoms. They are the bulk material's, and lack a thin layer's confinement, though a monolayer's are those of the lone sheet. A crystal's have r²SCAN's shift from spin–orbit coupling, which nothing else has, and a glass's lie in the tails of its bands. No energy has vibrations or temperature.", "known_errors": "Against 10 measured activation energies of H₂'s reaction with dangling bonds and of the H's loss, with zero-point terms, HSE06 was 0.35 eV off on average (16% of their size). That missed our marks, but beat predicting no change between like cases. The others' mean misses were: HISS 0.36 eV (17%), r²SCAN 0.39 eV (18%). At the Si and Ge of a channel, its barriers counted from H₂ in the gas were on average 0.33 eV too low (21%), and its energies to free an H atom 0.48 eV too high (18%). Some of the measured barriers count from H₂ dissolved in the oxide, which could move that first error by 0.1 eV (6%) either way. Those are all in Si, SiGe, SiC or SiO₂, and no other material's, passivant's or step's energy was checked. r²SCAN's anharmonic X–H stretches were on average 2.6% from 12 measured ones, some of them on free surfaces. That failed our check, as it did no better between like cases than predicting no change. Against 10 measured levels of dangling bonds at Si and SiC under SiO₂, HSE06 was 0.58 eV off on average (28% of the gap). That failed our check, as it did no better between like cases than predicting no change. On Si its +1/0 levels were on average 0.31 eV too low (28%), and its 0/−1 levels 0.13 eV too high (12%). On SiC those of a C adatom over a second-layer C, which may not be the measured centre, were 2.01 eV too high (62%). Against 46 measured levels of main-group defects in bulk crystals, placed in the middle of such stacks' channels, HSE06 gave a value for 43, and was 0.13 eV off on average (7% of the gap). That missed our marks, but beat predicting no change between like cases. Against 24 measured levels of transition metals placed likewise, HSE06 was 0.18 eV off on average (13% of the gap). That passed our check. Against 9 measured levels in insulators, which are less surely assigned, HSE06 gave a value for 7, and was 0.54 eV off on average (8% of the insulator's calculated gap), mostly too low. That missed our marks, but beat predicting no change between like cases. Against 36 measured valence offsets at insulators, HSE06 was 0.73 eV off on average (36% of their size), mostly too low. That missed our marks, but beat predicting no change between like cases. HSE06's isotropic hyperfine couplings were a median of 22% from 9 measured ones. That missed our marks, but beat predicting no change between like cases. This stack's HSE06 barrier for holes from Ge into amorphous GeO₂, as a mean over its interfaces, is 0.64 eV (16%) under the median of 3 laboratories' measurements, which span 0.9 eV. A 4×4 k-mesh moved r²SCAN's formation energies of seven defects by up to 0.03 eV (about 1%) in a stack on Si that is 12 Å wide, and a Si vacancy's by 0.18 eV (about 5%) in one of 11 Å. The search for forms had one round unless the method says two, and it can miss a lower one, above all in a glass. After one round, a harder search put some charge over 0.1 eV lower in r²SCAN in 18 of 70 random defects, by 0.55 eV on average (19% of those formation energies) and up to 1.3. After two, a third round did so in 8 of 50 others, by 0.47 eV on average (23% of those formation energies) and up to 1.0. A state with fewer than two unpaired electrons had our DFT code's light search for lower electronic states, and its standard one lowered none of 180 such states. In 139 defects, VASP's r²SCAN levels on the same structures differed by 0.02 eV on average (0.8% of the first layer's HSE06 gap). In 73 cases drawn at random, a wider search from another seed found a passivated form over 0.1 eV lower in r²SCAN for 21, by up to 3.44 eV (74% of its binding energy). In 69 cases, VASP's r²SCAN binding energy on the same structures differed by 0.03 eV on average (0.5%).", "notes": ["The stack was built round an H atom at this site, so a larger passivant may have less room than one that was there as the insulator grew.", "In each charge the search preferred forms in which the passivant stays as a cap on that atom. One with other bonds can be lower.", "Bare: At a level outside the gap of Ge, one of the two charges would in time give its carrier to those bands. It stays at the defect here, since this thin cell's gap is wider or its own atoms hold it.", "With the passivant: No other charge was run, as no form had an orbital at the defect that could take one in that range. This cell can't show a shallow level."], "conventions": "Edges, levels and orbitals count from each functional's own valence edge of Ge, where that layer comes nearest to the bare defect. A built-in field makes that edge vary with depth, which moves any energy that changes the charge. A binding energy is what it takes to remove the passivant, and a reaction energy is negative where passivation gives energy off. An energy at an edge or at mid-gap has the Fermi level there in Ge, and each defect in its lowest held charge. Atoms keep their numbers in the clean stack, added ones follow those, and z runs across the layers. Each near atom is at its periodic image nearest the defect, so a bond may cross the cell's edge. An IAO charge is an atom's charge in our DFT code's intrinsic atomic orbitals.", "band_edges_eV": {"HSE06": {"Ge": {"valence": 0.0, "conduction": 0.67}, "amorphous GeO₂": {"valence": -3.17, "conduction": 2.01}}, "HISS": {"Ge": {"valence": 0.0, "conduction": 0.93}, "amorphous GeO₂": {"valence": -3.66, "conduction": 2.62}}, "TASK": {"Ge": {"valence": 0.0, "conduction": 0.73}, "amorphous GeO₂": {"valence": -2.78, "conduction": 2.45}}, "r²SCAN": {"Ge": {"valence": 0.0, "conduction": 0.26}, "amorphous GeO₂": {"valence": -2.48, "conduction": 1.46}}, "G₀W₀ from HSE06, in the bulk crystal, on HSE06's scale, with no like correction to the defect's levels": {"known_error": "G₀W₀'s edges aren't shown to be better than the hybrids'.", "Ge": {"valence": -0.51, "conduction": 0.27}}}, "binding_energy_eV": {"against a free Cl atom": {"with both in charge 0": {"HSE06": 2.17, "HISS": 2.27, "r²SCAN": 2.34}, "at the valence edge": {"HSE06": 2.17, "HISS": 2.27, "r²SCAN": 2.26}, "at mid-gap": {"HSE06": 1.96, "HISS": 2.16, "r²SCAN": 2.13}, "at the conduction edge": {"HSE06": 1.63, "HISS": 1.69, "r²SCAN": 2.0}}}, "reaction_energy_at_mid-gap_eV": {"exchanging atoms with Cl₂ molecules": {"HSE06": -0.66, "HISS": -0.95, "r²SCAN": -0.84}, "from HCl, giving off 1/2 H₂": {"HSE06": 0.32, "HISS": 0.07, "r²SCAN": 0.13}}, "effect on the gap of Ge": {"bare, it has a deep level in the gap; with the passivant, it is neutral across the gap": ["HSE06", "HISS"], "bare, it has the charge −1 across the gap, as a fixed charge or an ionised acceptor; with the passivant, it is neutral across the gap": ["r²SCAN"]}, "lowest_held_charges_as_the_Fermi_level_rises_through_that_gap": {"bare": {"HSE06": ["0", "−1"], "HISS": ["0", "−1"], "TASK": ["0", "−1"], "r²SCAN": ["−1"]}, "passivated": {"HSE06": ["0"], "HISS": ["0"], "r²SCAN": ["0"]}}, "charge_transition_levels_eV": {"bare": {"+1/0": {"HSE06": -0.31, "HISS": -0.3, "TASK": -0.68, "r²SCAN": -0.46}, "0/−1": {"HSE06": 0.12, "HISS": 0.36, "TASK": 0.06, "r²SCAN": -0.07}}, "passivated": "No deep level was found."}, "agreement_of_the_functionals": {"spread_of_the_binding_energy_at_mid-gap": "0.20 eV, or 10% of HSE06's binding energy", "all_give_the_reaction_with_the_elements_one_sign": true, "all_give_one_effect_on_the_gap": false}, "bare_at_mid-gap_in_HSE06": [{"charge": "−1", "net_spin_moment_mu_B": 0, "atoms": [{"atom": "Ge4", "bonds_angstrom": {"Ge15": 2.531, "Ge10": 2.557, "Ge3": 2.623}, "bond_angles_degrees": [92.8, 101.0, 101.4], "iao_charge": -0.02, "iao_charge_in_the_clean_stack": 0.12}], "largest_move_of_a_host_atom_angstrom": {"within 5 Å": 0.46, "beyond": 0.07}, "localised_orbitals": [{"eV": -0.22, "spin": "both", "filling": 1.0, "share_on_the_near_atoms": 0.64, "largest_shares": {"Ge4": 0.28, "Ge15": 0.07, "Ge3": 0.07, "Ge10": 0.05}}], "included_correction_for_periodic_images_eV": 0.04}], "passivated_in_HSE06": [{"charge": "0", "net_spin_moment_mu_B": 0, "atoms": [{"atom": "Cl194", "bonds_angstrom": {"Ge4": 2.18}, "iao_charge": -0.21}, {"atom": "Ge4", "bonds_angstrom": {"Cl194": 2.18, "Ge15": 2.486, "Ge10": 2.508, "Ge3": 2.527}, "bond_angles_degrees": [83.8, 104.9, 109.8, 115.1, 115.4, 127.3], "iao_charge": 0.28, "iao_charge_in_the_clean_stack": 0.12}], "new_bonds_angstrom": {"Ge4–Cl194": 2.18}, "largest_move_of_a_host_atom_angstrom": {"within 5 Å": 0.38, "beyond": 0.27}, "included_correction_for_periodic_images_eV": 0.0, "near_atoms_angstrom": {"Cl194": [0.14, -0.19, -1.06], "Ge4": [-0.14, 0.19, 1.06], "Ge3": [-1.95, -1.56, 0.86], "O171": [-0.04, 2.6, -1.45], "Ge15": [1.89, -0.53, 2.32], "Ge10": [-0.84, 2.34, 2.15], "Ge123": [1.7, 2.45, -1.51], "O162": [2.74, 1.0, -1.64], "O154": [2.08, 2.94, 0.1], "Ge128": [-2.59, -1.93, -1.66], "O173": [2.38, -2.0, -2.0], "O163": [-1.31, -2.04, -2.87], "Ge113": [2.91, -0.45, -2.6], "O169": [-2.49, 1.73, -2.53], "Ge12": [-0.92, -3.29, 2.31], "Ge20": [0.55, -1.96, 3.77], "O132": [1.78, -0.27, -3.9], "Ge11": [-3.72, -0.51, 2.21], "Ge19": [-2.33, 0.99, 3.63]}}], "run_times": ["r²SCAN relaxation in our DFT code, 10 runs (192 to 193 atoms): 119 to 447 s each on 16 vCPUs (AMD EPYC, Intel Xeon).", "search of the defect's forms with the learned potential PET-MAD, 3 runs (192 to 193 atoms): 125 to 205 s each on 16 vCPUs (AMD EPYC, Intel Xeon).", "r²SCAN single point with a search for lower states in our DFT code, 4 runs (192 to 193 atoms): 159 to 377 s each on 16 vCPUs (AMD EPYC, Intel Xeon).", "r²SCAN rough single points on the proposed forms in our DFT code, 2 runs (192 to 193 atoms): 76 to 90 s each on 16 vCPUs (AMD EPYC).", "HSE06 relaxation in our DFT code (193 atoms): 317 s on 32 vCPUs (AMD EPYC).", "HSE06 single point with a search for lower states in our DFT code, 4 runs (192 to 193 atoms): 43 to 49 s each on one H200.", "HSE06 relaxation in our DFT code, 3 runs (192 atoms): 15 to 25 s each on one H200.", "HISS single point with a search for lower states in our DFT code, 4 runs (192 to 193 atoms): 60 to 92 s each on one H200.", "TASK single point with a search for lower states in our DFT code, 4 runs (192 to 193 atoms): 150 to 349 s each on 16 vCPUs (AMD EPYC, Intel Xeon).", "r²SCAN relaxation in our DFT code, 3 runs (193 atoms): 11 to 14 s each on one H100.", "relaxations with a learned potential, and not DFT, 2 runs (193 atoms): 2 to 5 s each on one shared H100.", "r²SCAN single point with a search for lower states in our DFT code (193 atoms): 13 s on one H100.", "HSE06 relaxation in our DFT code (193 atoms): 19 s on one H100.", "HSE06 single point with a search for lower states in our DFT code (193 atoms): 43 s on one H100.", "HISS single point with a search for lower states in our DFT code (193 atoms): 58 s on one H100."]}